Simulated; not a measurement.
{"formula": "TaCuZn", "space_group": "I4mm", "property": "relaxed structure and formation energy", "method": {"name": "r²SCAN", "program": "dft", "known_error": "On alloys and other crystals with few anions or none in our tests, it missed measured formation enthalpies by 0.05 eV per atom and volumes by 1.5% on average. Its competing phases and elements may have used any of our builds. Put on one zero, their energies agreed within 0.13 meV per atom in nine of ten, but about one magnetic run in fifty ended in another state."}, "notes": ["A learned potential took the relaxation's first steps, and DFT finished it. No distortion of lower symmetry was looked for, except any that an order of spins or orbitals brings, so the crystal may be unstable against one.", "The values with spin–orbit coupling rest on a further run, with no atom moved. All the others leave it out.", "The hull is built from a list of measured and predicted phases of these elements, in the same method. Most of those were relaxed by a learned potential and then loosely by DFT, which in a few left the potential's cell as it was.", "In our tests the cohesive energies of 22 transition metals missed by 0.4 eV per atom on average, and a compound carries its elements' errors in proportion.", "The states at the Fermi level are averaged over about 0.1 eV.", "The formation energy is relative to bcc Ta, fcc Cu and hcp Zn.", "Our list of phases has no other structure of this formula, so none was compared."], "structure": {"cell": {"a": 2.812, "c": 10.858}, "sites": [["Ta", "2a", 0, 0, 0], ["Cu", "2a", 0, 0, 0.3261], ["Zn", "2a", 0, 0, 0.6823]], "relaxed_in": "r²SCAN", "before_relaxation": {"source": "a calculated one from the Alexandria database", "space_group": "I4mm", "cell": {"a": 2.82, "c": 11.163}, "sites": [["Ta", "2a", 0, 0, 0], ["Cu", "2a", 0, 0, 0.329], ["Zn", "2a", 0, 0, 0.6822]]}}, "values": {"formation_energy_eV_per_atom": -0.026, "energy_above_hull_meV_per_atom": 75, "cohesive_energy_eV_per_atom": 4.47, "band_gap_eV": 0.0, "states_at_fermi_level_per_eV_per_atom": 0.47, "unenhanced_sommerfeld_coefficient_mJ_per_K2_per_mol_of_atoms": 1.1, "density_g_per_cm3": 11.99, "volume_Å3_per_atom": 14.31, "magnetic_order": "none", "formation_energy_with_spin_orbit_eV_per_atom": -0.024, "band_gap_with_spin_orbit_eV": 0.0, "states_at_fermi_level_with_spin_orbit_per_eV_per_atom": 0.46, "dimensions_of_bonding": 3, "is_polar": true, "nearest_neighbours_Å": {"Cu–Zn": 2.53, "Ta–Cu": 2.74}, "neighbours": {"Ta": "4 Cu at 2.74 Å, 4 Zn at 2.81 Å and 4 Ta at 2.81 Å [cuboctahedron]", "Cu": "4 Zn at 2.53 Å, 4 Ta at 2.74 Å and 4 Cu at 2.81 Å [cuboctahedron]", "Zn": "4 Cu at 2.53 Å, 4 Ta at 2.81 Å and 4 Zn at 2.81 Å [cuboctahedron]"}, "lowest_mixture_of_other_formulas": [{"formula": "Ta4Zn3", "space_group": "P6/mmm", "share_of_atoms": 0.518, "formation_energy_eV_per_atom": -0.128, "structure_is_from": "Alexandria"}, {"formula": "Cu3Zn", "space_group": "Pm-3m", "share_of_atoms": 0.444, "formation_energy_eV_per_atom": -0.076, "structure_is_by_analogy": true}, {"formula": "Ta", "space_group": "P-42_1m", "share_of_atoms": 0.037, "formation_energy_eV_per_atom": -0.01, "lies_below_the_elements_reference": true, "structure_is_from": "the Materials Project"}], "energy_above_that_mixture_meV_per_atom": 75}, "notes_on_the_results": {"notes": ["No lower state came from starting with parallel or opposed spins."]}, "run_times": {"relaxation_and_ground_state": ["The learned potential PET-MAD, first guess at the structure, which DFT may not use (3 atoms): 12 s on 4 vCPUs (AMD EPYC).", "r²SCAN single point, 8 runs: from 8 s (3 atoms, 800 k-points, light settings) to 39 s (6 atoms, 400 k-points, spin-polarised, light settings) on 4 vCPUs (Intel Xeon), summing to 2.4 min.", "r²SCAN relaxation (3 atoms, 972 k-points, 6 steps): 16 s on 4 vCPUs (Intel Xeon).", "r²SCAN relaxation (3 atoms, 6,561 k-points, 7 steps): 24 s on 16 vCPUs (Intel Xeon).", "r²SCAN single point with band energies (3 atoms, 1,125 k-points, bands at 387 k-points): 19 s on 4 vCPUs (Intel Xeon).", "r²SCAN single point with density of states (3 atoms, 3,087 k-points): 21 s on 4 vCPUs (Intel Xeon).", "r²SCAN+SOC single point with density of states (3 atoms, 3,087 k-points): 19 s on 16 vCPUs (Intel Xeon).", "Together these used 26 vCPU-minutes."]}}